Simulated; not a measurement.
{"formula": "Ca2FeAl2Si3O12(OH)", "space_group": "P2_1/m", "property": "altermagnetism and spin splitting", "method": {"name": "r²SCAN+U (U = 2.5 eV on Fe)", "program": "dft", "known_error": "Its classing of a given order agreed with a second analysis for all 137 antiferromagnets in our tests, so it is as sure as the calculated order and structure."}, "notes": ["The remaining notes are on the crystal's structure and ground state.", "In our tests on oxides, the gap in r²SCAN with a U missed measured ones by 0.5 eV on average, and was about as often too wide as too narrow.", "r²SCAN+U can choose the wrong magnetic order, or give one to a crystal that really has none."], "values": {"is_altermagnet": false, "largest_spin_moment_within_a_sphere_μB": 3.94}, "structure": {"cell": {"a": 8.909, "b": 5.651, "c": 10.154, "beta": 115.4}, "sites": [["Ca", "2e", 0.2467, 0.25, 0.3506], ["Ca", "2e", 0.3945, 0.25, 0.0743], ["Fe", "2e", 0.2951, 0.25, 0.7247], ["Al", "2a", 0, 0, 0], ["Al", "2c", 0, 0, 0.5], ["H", "2e", 0.0562, 0.25, 0.8269], ["Si", "2e", 0.6605, 0.25, 0.4521], ["Si", "2e", 0.6862, 0.25, 0.7742], ["Si", "2e", 0.8158, 0.25, 0.1806], ["O", "2e", 0.0515, 0.25, 0.6285], ["O", "2e", 0.0858, 0.25, 0.9311], ["O", "2e", 0.486, 0.25, 0.3164], ["O", "2e", 0.5309, 0.25, 0.8137], ["O", "2e", 0.6211, 0.25, 0.5964], ["O", "2e", 0.9302, 0.25, 0.09], ["O", "2e", 0.9574, 0.25, 0.3537], ["O", "4f", 0.2019, 0.5143, 0.1636], ["O", "4f", 0.2329, 0.507, 0.5392], ["O", "4f", 0.3051, 0.5191, 0.8573]], "relaxed_in": "r²SCAN+U (U = 2.5 eV on Fe)", "starting_structure": "a calculated one from the Materials Project"}, "ground_state": {"method": "r²SCAN+U", "program": "dft", "energy_above_hull_meV_per_atom": 0, "magnetic_order": "antiferromagnetic"}, "notes_on_the_results": {"notes": ["In the calculated order, spins are opposed in all of the Fe–Fe pairs at 5.65 Å and in half at 5.92 Å. The real crystal's pattern can be another.", "It isn't an altermagnet, since a translation takes one spin's atoms to the other's, which makes the two spins' bands the same at every k-point. None of the orders that were searched is one."]}}